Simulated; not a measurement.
{"formula": "Sc2SeSBr2", "space_group": "Pmm2", "property": "refractive index and optical absorption", "method": {"name": "r²SCAN+rVV10 by independent particles, moved to HSE06's gap, without excitons, local fields, phonons or spin–orbit coupling", "program": "dft", "known_error": "In our tests on 54 crystals with direct gaps over 1.2 eV, it missed the refractive index measured below the gap by 3% on average, while Abbe numbers were about a quarter too high, and absorption near the edge was often only half the measured."}, "notes": ["Local fields would lower the index and the absorption most for light polarised perpendicular to its layers. In our tests on four layered semiconductors, that index less the one within the layers was 0.2 to 0.6 too high, so a large birefringence may be half the real one, and a small one many times too small or of the wrong sign.", "The onsets share the error of HSE06's gap. In our tests on 150 semiconductors to which it gave 1 to 4 eV, HSE06 missed the measured gap by 0.3 eV on average, and was up to about 1 eV too narrow in ionic ones.", "The remaining notes are on the crystal's structure and ground state.", "The gap in r²SCAN+rVV10 is typically 20 to 30% too narrow, by our tests."], "caution": "Some of these results are doubtful; see the notes after them.", "structure": {"cell": {"a": 3.784, "b": 5.242, "c": 7.845}, "sites": [["Sc", "1a", 0, 0, 0], ["Sc", "1d", 0.5, 0.5, 0.261], ["Se", "1b", 0, 0.5, 0.0186], ["S", "1c", 0.5, 0, 0.2235], ["Br", "1b", 0, 0.5, 0.4959], ["Br", "1c", 0.5, 0, 0.7607]], "relaxed_in": "r²SCAN+rVV10", "starting_structure": "a calculated one from the Open Quantum Materials Database"}, "values": {"refractive_index_at_long_wavelengths": 2.35, "electronic_permittivity": 5.52, "refractive_index_at_589_nm": 2.52, "refractive_index_at_589_nm_by_polarisation": {"along a": 2.55, "along b": 2.66, "along c": 2.36}, "birefringence_at_long_wavelengths": 0.199, "birefringence_at_589_nm": 0.305, "abbe_number": null, "onset_of_direct_absorption_at_1_per_μm_eV": 3.02, "onset_above_band_gap_eV": 0.47, "onset_of_direct_absorption_at_10_per_μm_eV": 3.35, "direct_absorption_at_589_nm_per_μm": 0, "efficiency_of_an_ideal_solar_cell_0.5_μm_thick_by_direct_absorption_percent": 4.5}, "ground_state": {"method": "r²SCAN+rVV10", "program": "dft", "energy_above_hull_meV_per_atom": 11, "magnetic_order": "none"}, "notes_on_the_results": {"notes": ["Every transition is moved up by 0.66 eV, which makes the least direct gap 2.68 eV, as in HSE06. The band gap in HSE06 is 2.55 eV, and without phonons nothing is absorbed between the two.", "The transition across r²SCAN+rVV10's least direct gap, at Γ, is weak: its Kane energy 2|p|²/m is 0.08 eV, as a mean over polarisations (0.25 along a, 0.00 along b and 0.00 along c). The first transition at that point whose mean Kane energy is 1 eV or more lies 0.35 eV higher.", "Direct absorption that is under 1 per μm, but can still matter in a thick piece, begins at the least direct gap of 2.68 eV.", "Some polarisation reaches 1 per μm at 2.92 eV, and at 3.29 eV all of them do, a spread of 0.37 eV. By axis, it is first reached at 2.92 eV along a, 3.02 eV along b and 3.29 eV along c.", "Up to 10 eV, the mean ε₂, smoothed by 0.1 eV, has peaks of 8.0 at 3.9 eV, 6.0 at 5.6 eV and 6.1 at 6.8 eV.", "The mean index rises by 0.1677 from 656 to 486 nm, for an Abbe number of 9.1, which doesn't count, since the crystal absorbs at or near those wavelengths.", "Sunlight (AM1.5G) offers 5.6 mA/cm² above the band gap of 2.55 eV, of which a film 500 nm thick on a mirror, with no reflection at its front, absorbs 2.2 by direct transitions. With only the radiative loss of a perfect absorber with that gap, a film's efficiency would be 4.5%.", "Spin–orbit coupling, which is left out, narrows the band gap by 0.07 eV, and may move the onsets by as much."]}, "run_times": {"this_property": ["HSE06 single point with band energies (6 atoms, 72 k-points, bands at 2 k-points): 15 s on 16 vCPUs (Intel Xeon).", "r²SCAN+rVV10 single point with independent-particle optics (6 atoms, 108 k-points, 68 bands, k·p interpolation between the k-points): 46 s on 4 vCPUs (Intel Xeon).", "r²SCAN+rVV10 single point with independent-particle optics (6 atoms, 108 k-points, 1 k-point for the optics, 22 empty bands): 25 s on 4 vCPUs (Intel Xeon).", "Together these used 8.7 vCPU-minutes."]}}